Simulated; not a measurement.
{"reaction": "SnHBr3 → SnBr3 + H", "what": "Loss of H from tribromohydridotin as a radical, in the gas", "about": "Each species is calculated as one uncharged molecule in vacuum, in its lowest form found, whatever its form in a real solid, liquid or vapour. Molecules are chosen to fill series, and some have never been made.", "series": ["Loss of H from MHBr3 as a radical, in the gas", "Loss of H from SnHZ3 as a radical, in the gas", "Loss of H from SnHₙBr₄₋ₙ as a radical, in the gas"], "method": {"program": "The DFT code, in Gaussian basis sets, with all electrons and scalar relativity (X2C).", "structures": "Shapes, conformers and spins were searched with the learned potential OrbMol-v2. The lowest few of each spin were then relaxed in PBE0-D3(BJ), which also gave the harmonic vibrations. That used x2c-TZVPPall on C and H, and the energies' basis on other atoms.", "energies": "Single points on those structures, each with a search for lower electronic states, in x2c-TZVPPall (quadruple zeta from K on) with added diffuse functions, and with no counterpoise correction. Open shells are unrestricted, and so is a singlet where that lowers it. Each species has the spin that is lowest in ωB97M-V, which is the main method. ωB97M(2) is a double hybrid.", "CCSD(T)": "On restricted Hartree–Fock orbitals, in x2c-TZVPPall, plus MP2's change on going to x2c-QZVPPall with added diffuse functions. Hf to Hg instead have cc-pwCVTZ-PP and cc-pwCVQZ-PP, with core potentials. The valence is correlated, with any shells just under it, and the rest is frozen. It isn't extrapolated to a complete basis.", "thermal_terms": "An ideal gas at 1 bar, of rigid rotors with PBE0-D3(BJ)'s unscaled harmonic vibrations. The entropy of modes under about 100 cm⁻¹ is damped by Grimme's formula. Only one conformer counts, so entropies and free energies of floppy molecules are rough. All the methods share these terms, and the spin–orbit shift.", "charges_and_bond_orders": "Intrinsic charges and spin populations come from the DFT code's own form of intrinsic atomic orbitals, and bond orders are Wiberg–Mayer indices in similar orbitals.", "spin_orbit_coupling": "Its shift is that of self-consistent two-component PBE0, in a triple-zeta basis with spin–orbit core potentials on heavy atoms. A light degenerate radical has its first-order lowering instead, and a free F, Cl or Br atom has its hydride's shift plus that lowering (an atom's from the DFT code's built-in PBE atom)."}, "check_against_measurements": "On 36 measured main-group bond enthalpies (nearly all to H, halogens or alkyls, and none of them to Ga or In), ωB97M-V is off by a mean of 10 kJ/mol (3.1%), and passes the marks that were set beforehand. Its changes between like molecules are 18% off, and 40 of the 40 clear ones have the right sign. The other methods' mean errors are PBE0-D3(BJ) 4.7% on 39, r²SCAN-D4 5.4% on 39, ωB97M(2) 3.3%, CCSD(T) 3.3% on 38. Cases that the two ωB97M functionals were probably fitted to don't count for those.", "check_of_the_search": "Of 139 random reactions that were searched again, with 2.5 times the effort and other random starts, 0 of 263 species and 2 of 32 saddles came out over 4 kJ/mol lower. The largest fall in a barrier was 41 kJ/mol (13%). The reaction enthalpies moved by a mean of 0.1 kJ/mol (0.04%). That leaves out 1 whose repeat hadn't ended.", "products_less_reactants": {"enthalpy_at_298_K_kJ_per_mol": {"ωB97M-V": 280.8, "PBE0-D3(BJ)": 264.9, "r²SCAN-D4": 263.4, "ωB97M(2)": 285.0, "CCSD(T)": 284.9}, "agreement": "The 5 values agree on its sign. They span 22 kJ/mol, or 8% of ωB97M-V's.", "its_parts_kJ_per_mol": {"ωB97M-V electronic energy": 295.0, "spin–orbit shift": -0.9, "PBE0-D3(BJ) zero-point energy": -18.8, "heating to 298 K": 5.5}, "PBE0-D3(BJ)_entropy_at_298_K_J_per_mol_K": 119, "ωB97M-V_Gibbs_energy_at_1_bar_kJ_per_mol": {"298 K": 245, "500 K": 221, "700 K": 197}, "D3(BJ)_dispersion's_part_of_PBE0's_value_kJ_per_mol": 1.8}, "the_broken_bond_in_PBE0-D3(BJ)": {"ligand": "H", "distances_Å": {"Sn–H": 1.698}, "bond_order": 0.86, "relaxed_force_constant_N_per_m": 228, "ligand's_intrinsic_charge_e": -0.11, "ligand's_Bader_charge_e": -0.27, "electronic_energy_to_part_the_unrelaxed_fragments_kJ_per_mol": 280, "their_relaxation_afterwards_kJ_per_mol": {"the rest": -2, "the ligand": 0}}, "ceilings_on_the_rate": {"method": "A rough ceiling, as no path was searched: the equilibrium constant, times the rate at which the two products would rejoin if every collision of hard spheres 5 Å across did so, and at most kT/h. A barrier to rejoining, a change of spin or the need to line up makes the real rate lower, perhaps by powers of ten. It's the forward rate alone, in the high-pressure limit, so a small molecule at a reactor's pressure can be far slower, and a surface far faster. The rates aren't checked against measurements, and an error of 10 kJ/mol changes one 8-fold at 300 °C. The methods share their entropies, whose error can be tenfold too, and isn't in the spread.", "200 °C": {"log10_of_the_rate_per_s": {"ωB97M-V": -14.2, "PBE0-D3(BJ)": -12.4, "r²SCAN-D4": -12.3, "ωB97M(2)": -14.7, "CCSD(T)": -14.6}, "spread_across_methods_in_powers_of_ten": 2.4, "in_ωB97M-V": {"set_by": "the products' parting", "ΔH_kJ_per_mol": 282, "log10_of_the_prefactor_of_exp(−ΔH/RT)_per_s": 17.0}}, "300 °C": {"log10_of_the_rate_per_s": {"ωB97M-V": -8.8, "PBE0-D3(BJ)": -7.4, "r²SCAN-D4": -7.2, "ωB97M(2)": -9.2, "CCSD(T)": -9.2}, "spread_across_methods_in_powers_of_ten": 2.0, "in_ωB97M-V": {"set_by": "the products' parting", "ΔH_kJ_per_mol": 283, "log10_of_the_prefactor_of_exp(−ΔH/RT)_per_s": 17.0}}, "400 °C": {"log10_of_the_rate_per_s": {"ωB97M-V": -5.0, "PBE0-D3(BJ)": -3.8, "r²SCAN-D4": -3.7, "ωB97M(2)": -5.3, "CCSD(T)": -5.3}, "spread_across_methods_in_powers_of_ten": 1.7, "in_ωB97M-V": {"set_by": "the products' parting", "ΔH_kJ_per_mol": 283, "log10_of_the_prefactor_of_exp(−ΔH/RT)_per_s": 17.0}}}, "species": [{"species": "SnHBr3", "name": "tribromohydridotin", "formula": "HBr3Sn", "spin": "singlet", "starts_relaxed": {"by the learned potential": 16, "by DFT, until clearly higher": 3}, "in_PBE0-D3(BJ)": {"bonds_to_the_centre": [{"ligand": "H", "count": 1, "distances_Å": {"Sn–H": 1.698}, "bond_order": 0.86, "relaxed_force_constant_N_per_m": 228, "ligand's_intrinsic_charge_e": -0.11}, {"ligand": "Br", "count": 3, "distances_Å": {"Sn–Br": 2.454}, "bond_order": 0.89, "relaxed_force_constant_N_per_m": 199, "ligand's_intrinsic_charge_e": -0.28}], "angles_degrees": {"Br–Sn–Br": [108], "Br–Sn–H": [111]}, "centre's_charge_e": {"intrinsic": 0.97, "Bader": 1.69}, "dipole_moment_D": 1.54, "highest_filled_level_eV": -8.66, "orbital_gap_eV": 6.06, "zero_point_energy_kJ_per_mol": 24.4, "entropy_at_298_K_J_per_mol_K": 373, "strongest_harmonic_infrared_bands_[cm⁻¹,km/mol]": [[244, 5], [276, 92], [543, 152], [1971, 63]], "atoms_Å": "Sn 0.000 0.000 0.000; H -1.630 -0.471 0.078; Br 0.747 0.920 2.149; Br 0.331 1.716 -1.722; Br 1.431 -1.915 -0.551"}}, {"species": "SnBr3", "name": "tin tribromide", "formula": "Br3Sn", "spin": "doublet", "⟨S²⟩_in_ωB97M-V": 0.757, "starts_relaxed": {"by the learned potential": 16, "by DFT, until clearly higher": 3}, "in_PBE0-D3(BJ)": {"bonds_to_the_centre": [{"ligand": "Br", "count": 3, "distances_Å": {"Sn–Br": 2.489}, "bond_order": 0.93, "relaxed_force_constant_N_per_m": 167, "ligand's_intrinsic_charge_e": -0.26}], "angles_degrees": {"Br–Sn–Br": [108]}, "centre's_charge_e": {"intrinsic": 0.79, "Bader": 1.36}, "centre's_intrinsic_spin_population": 0.52, "dipole_moment_D": 1.57, "highest_filled_level_eV": -7.34, "orbital_gap_eV": 2.39, "zero_point_energy_kJ_per_mol": 5.6, "entropy_at_298_K_J_per_mol_K": 377, "strongest_harmonic_infrared_bands_[cm⁻¹,km/mol]": [[221, 5], [257, 87]], "atoms_Å": "Sn 0.000 0.000 0.000; Br 2.056 1.222 0.685; Br -1.175 1.348 -1.731; Br 0.678 -2.167 -1.019"}}, {"species": "H", "name": "hydrogen atom", "formula": "H", "smiles": "[H]", "spin": "doublet", "⟨S²⟩_in_ωB97M-V": 0.75}], "run_times": ["search over shapes, conformers and spins, with the learned potential OrbMol-v2, 2 runs (4 to 5 atoms): 12 to 13 s each on 4 vCPUs (AMD EPYC).", "PBE0-D3(BJ) relaxations and vibrations, in the DFT code, 3 runs (1 to 5 atoms): 4 to 665 s each on 4 vCPUs (AMD EPYC, Intel Xeon).", "single points in four functionals, with PBE0's charges and bond orders, in the DFT code, 3 runs (1 to 5 atoms): 7 to 120 s each on 4 vCPUs (AMD EPYC, Intel Xeon).", "PBE0 single points without and with spin–orbit coupling, in the DFT code, 3 runs (1 to 5 atoms): 3 to 65 s each on 4 vCPUs (AMD EPYC).", "CCSD(T) in a triple-zeta basis, and MP2 in a quadruple-zeta one, in the DFT code, 2 runs (4 to 5 atoms): 38 to 105 s each on 16 vCPUs (AMD EPYC).", "CCSD(T) in a triple-zeta basis, and MP2 in a quadruple-zeta one, in the DFT code (1 atoms): 2 s on 4 vCPUs (AMD EPYC).", "PBE0-D3(BJ) single points of the two unrelaxed fragments, in the DFT code (4 atoms): 16 s on 4 vCPUs (AMD EPYC)."]}